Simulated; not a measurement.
{"formula": "YS2", "space_group": "P2_1/c", "property": "lattice thermal conductivity", "of": {"temperature_K": 600}, "method": {"name": "the phonons' Boltzmann equation with three-phonon, four-phonon and isotope scattering, and wave-like tunnelling between branches, on forces from r²SCAN", "program": "The DFT code, phono3py 4.13 and FourPhonon 1.3, with our own scripts for the force constants", "known_error": "In our test of r²SCAN near 300 K on 7 crystals with such strongly damped phonons, it was typically a factor of 1.4 from the measured value, and mostly too low."}, "notes": ["The conductivity is a mean over directions, for the perfect lattice as it is at 0 K, whether or not that survives to this temperature.", "The force constants were fitted to the forces in 118 randomly displaced supercells, with Born charges found by perturbation theory with r²SCAN.", "The strongest bonds set the cubic forces' share, which says little of a loosely held atom.", "The carriers' medians are weighted by the heat that each mode carries, and that of the free path needn't be the product of the other two. These medians follow whichever modes still carry the heat, so more scattering can raise them.", "Branches are counted from the lowest at each wavevector.", "The phonons' mesh has 735 wavevectors, and a listed mode's share of the heat is that of all its equivalent wavevectors together. The modes nearest Γ also stand for the longer waves that the mesh misses, so their shares, and those of the lowest frequencies, depend on the mesh.", "Tunnelling between branches is in the conductivity, and is left out of the shares of the heat and of the medians.", "An element's sites are numbered in the order in which the structure lists them.", "Wavevectors q are in the reciprocal axes of the conventional cell."], "caution": "Some of these results are doubtful; see the notes after them.", "values": {"conductivity_W_per_m_K": 1.5, "conductivity_by_axis_W_per_m_K": {"a": 1.4, "b": 1.6, "c": 1.5}, "isotopically_pure_conductivity_W_per_m_K": 1.5, "conductivity_in_100_nm_grains_W_per_m_K": 1.4, "conductivity_by_axis_within_one_100_nm_grain_W_per_m_K": {"a": 1.2, "b": 1.4, "c": 1.4}, "frequency_below_which_heat_is_carried_in_100_nm_grains_cm-1": {"50%": 76, "90%": 178}, "percent_of_heat_by_the_lowest_three_branches_in_100_nm_grains": 59, "lattice_thermal_diffusivity_mm2_per_s": 0.77, "isochoric_heat_capacity_MJ_per_m3_K": 2.0, "heat_carriers": {"median_free_path_nm": 6.0, "median_speed_km_per_s": 2.8, "median_lifetime_ps": 2.1, "percent_of_heat_capacity_that_carries_half_the_heat": 1.4}, "frequency_below_which_heat_is_carried_cm-1": {"50%": 67, "90%": 168}, "percent_of_heat_by_frequency_cm-1": {"0 to 50": 37, "50 to 75": 18, "75 to 100": 13, "100 to 125": 10, "125 to 150": 7, "150 to 175": 5, "175 to 200": 2, "200 to 225": 1, "225 to 250": 1, "over 250": 4}, "percent_of_heat_by_branch": {"1": 20, "2": 21, "3": 23, "4": 4, "5": 2, "6": 2, "7 to 36": 28}, "modes_that_carry_the_most_heat": [{"branch": 3, "at": "q = (1/7, 0, 0)", "equivalent_wavevectors": 2, "frequency_cm-1": 39, "speed_km_per_s": 6.3, "lifetime_ps": 15, "percent_of_heat": 4.2}, {"branch": 3, "at": "q = (0, 1/15, 0)", "equivalent_wavevectors": 2, "frequency_cm-1": 33, "speed_km_per_s": 5.7, "lifetime_ps": 12, "percent_of_heat": 2.6}, {"branch": 3, "at": "q = (1/7, 1/15, 0)", "equivalent_wavevectors": 4, "frequency_cm-1": 49, "speed_km_per_s": 5.8, "lifetime_ps": 5.9, "percent_of_heat": 2.4}, {"branch": 3, "at": "q = (0, 0, 1/7)", "equivalent_wavevectors": 2, "frequency_cm-1": 35, "speed_km_per_s": 5.7, "lifetime_ps": 8.7, "percent_of_heat": 2.0}, {"branch": 2, "at": "q = (0, 1/15, 1/7)", "equivalent_wavevectors": 4, "frequency_cm-1": 27, "speed_km_per_s": 3.2, "lifetime_ps": 16, "percent_of_heat": 1.9}, {"branch": 3, "at": "q = (1/7, 0, 1/7)", "equivalent_wavevectors": 2, "frequency_cm-1": 50, "speed_km_per_s": 5.7, "lifetime_ps": 7.6, "percent_of_heat": 1.5}, {"branch": 1, "at": "q = (1/7, 1/15, 0)", "equivalent_wavevectors": 4, "frequency_cm-1": 27, "speed_km_per_s": 3.4, "lifetime_ps": 8.7, "percent_of_heat": 1.2}, {"branch": 3, "at": "q = (0, 1/15, 1/7)", "equivalent_wavevectors": 4, "frequency_cm-1": 49, "speed_km_per_s": 5.5, "lifetime_ps": 3.3, "percent_of_heat": 1.2}], "heat_capacity_weighted_anharmonic_linewidth_percent_of_frequency": 4.5, "cubic_forces_at_classical_thermal_displacements_percent_of_harmonic": 22, "four_phonon_percent_of_heat_carrying_phonons_scattering": 11, "tunnelling_percent_of_conductivity": 19}, "structure": {"cell": {"a": 7.896, "b": 3.908, "c": 7.86, "beta": 90.22}, "sites": [["Y", "4e", 0.2245, 0.2118, 0.371], ["S", "4e", 0.1312, 0.7377, 0.1259], ["S", "4e", 0.4964, 0.6602, 0.3894]], "relaxed_in": "r²SCAN", "starting_structure": "a calculated one from the Alexandria database"}, "ground_state": {"method": "r²SCAN", "program": "dft", "energy_above_hull_meV_per_atom": 17, "magnetic_order": "none"}, "notes_on_the_results": {"notes": ["The conductivity would be 11% higher without four-phonon scattering, and unchanged in the relaxation-time approximation.", "Our own correction for the longest sound waves, which phono3py's mesh samples poorly, gives 10% of the conductivity.", "The grains' walls are taken to scatter every phonon. The conductivity in grains includes 0.30 W/(m K) of tunnelling, which was calculated again with the walls' scattering added to the modes' widths. The values by axis within one grain include tunnelling.", "Tunnelling isn't calculated again for the mean values without four-phonon scattering and with one isotope of each element, but is held at 0.30 W/(m K).", "By the fitted force constants, the lowest optical mode at Γ is 84 cm⁻¹, moving the atoms mostly along c, with 94% of its kinetic energy on Y; and the lowest mode of the waves that double the cell, at q = (1/2, 0, 0), is 54 cm⁻¹, moving the atoms mostly along c, with 76% of its kinetic energy on Y and 24% on S (24% on S1). A mode can be low because its atoms are heavy, so these shares needn't show which atom is held most loosely.", "At 600 K its phonons are strongly damped. Heat then also shifts their frequencies, which is left out, and can change the value by a third or more.", "A separate calculation of its harmonic spectrum, by frozen waves, found no imaginary mode at its own wavevectors.", "The remaining notes are on the crystal's structure and ground state.", "Another structure of this formula, one from OQMD in space group C2/m, lies 14 meV per atom below the crystal.", "At its size, the gap in r²SCAN is typically 20 to 40% too narrow, by our tests, and can be under half the real one."]}, "run_times": {"this_property": ["Drawing of randomly displaced supercells: 1 s on 4 vCPUs (AMD EPYC).", "r²SCAN single point, 28 runs: from 20 s (36 atoms, 2×2×2 k-mesh) to 35 s (36 atoms, 10 k-points) on 4 vCPUs (Intel Xeon), summing to 12 min.", "r²SCAN single point, 94 runs: from 6 s (60 atoms, 4 k-points) to 41 s (60 atoms, 12 k-points) on 16 vCPUs, summing to 17 min.", "r²SCAN DFPT permittivity and Born charges with their ground state (12 atoms, 90 k-points, 960-point k-mesh for the density and further k-points of its own for the field's response): 2.5 min on 16 vCPUs (AMD EPYC).", "phono3py and FourPhonon, phonon Boltzmann transport with three-phonon scattering and randomly sampled four-phonon processes, after a fit of force constants to given forces (12 atoms, 735 three-phonon q-points): 6.3 min on 16 vCPUs (AMD EPYC).", "Together these used 7.7 vCPU-hours."]}}